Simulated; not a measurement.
{"formula": "CrUSe3", "space_group": "Pnma", "property": "electric field gradients and quadrupole couplings", "method": {"name": "r²SCAN", "program": "dft", "known_error": "In our tests on 74 crystals, none a known magnet or with a U, 83 quadrupole couplings lay typically 10% from the measured ones, but small ones can be far off, and in four salts with nearly degenerate d orbitals Fe's Mössbauer splittings were mostly 1.6 to 3 times too large."}, "notes": ["The gradients are for atoms at rest. Vzz is the tensor's principal value of largest size. A coupling is the size of eQVzz/h, for the isotope's tabulated quadrupole moment Q (Stone, IAEA, INDC(NDS)-0833, 2021). A site's number counts its element's sites in the structure's order.", "Spin–orbit coupling is left out, which can move the gradients at and beside U. In our tests it moved some heavy elements' by next to nothing, and Bi's in Bi₂Se₃ by over half.", "The gradients are those of the magnetic state, whose order, uneven filling of the orbitals or slight distortion can give a site a gradient or an asymmetry that the structure's symmetry forbids. Where it makes a site's atoms differ, the largest is given. An NQR line leaves out the hyperfine field of that order, which would split it.", "The remaining notes are on the crystal's structure and ground state.", "A partly filled 5f shell has several states in r²SCAN, and a calculation can end in one that is up to 0.1 eV per atom above the lowest, with another gap and another ranking of the magnetic orders.", "The ground state's moments on uranium are the spins alone, without the orbital moments that spin–orbit coupling brings. The real moments on uranium, and their order, may be quite different, or they may vanish.", "r²SCAN puts the filled 5f levels of uranium too high and the empty ones too low, which can close a gap, and then makes its magnetic order unreliable.", "Without a U, r²SCAN can turn an insulating sulfide or selenide with moments into a metal, as r²SCAN did GaV₄S₈ in our tests, though most such metals had no gap in HSE06 either.", "r²SCAN can give a metal moments that are too large, or that the real one lacks, and can choose the wrong order."], "caution": "Some of these results are doubtful; see the notes after them.", "structure": {"cell": {"a": 7.429, "b": 9.467, "c": 6.463}, "sites": [["Cr", "4a", 0, 0, 0], ["U", "4c", 0.114, 0.25, 0.4439], ["Se", "4c", 0.4624, 0.25, 0.637], ["Se", "8d", 0.1799, 0.5563, 0.6661]], "relaxed_in": "r²SCAN", "starting_structure": "a calculated one from the Materials Project"}, "values": {"sites": {"Cr": {"Vzz_1e21_V_per_m2": 1.05, "asymmetry": 0.12, "Vzz_axis": "at 65° to its shortest bond (to Se)", "isotope": "53Cr", "quadrupole_coupling_size_MHz": 3.8, "highest_NQR_line_MHz": 1.9}, "U": {"Vzz_1e21_V_per_m2": null}, "Se1": {"Vzz_1e21_V_per_m2": 9.56, "asymmetry": 0.85}, "Se2": {"Vzz_1e21_V_per_m2": 12.2, "asymmetry": 0.34}}}, "ground_state": {"method": "r²SCAN", "program": "dft", "energy_above_hull_meV_per_atom": 0, "magnetic_order": "ferromagnetic"}, "notes_on_the_results": {"notes": ["In 10²¹ V/m², Vzz comes out as −14.5 (asymmetry 0.24) at U. That isn't given as a value, since the f shell may be partly filled, and this calculation can't be relied on for which of its orbitals are filled.", "Among the atoms of Cr, Vzz lies along 4 different directions.", "By Löwdin's projections, Cr's d orbitals hold 4.77 electrons, and dxy + dx²−y² − (dxz + dyz)/2 − dz² is 0.00, with z along the axis of Vzz. These counts move charge from anions to cations, so they compare only between sites with like neighbours, and to about 0.03 electron. A positive imbalance makes Vzz more positive, but uneven p orbitals, which aren't counted, often outweigh it.", "At Se1 and Se2, a coarser mesh of k-points may change the gradient by up to a quarter, or by 0.04 × 10²¹ V/m² where it is small.", "Where the asymmetry is near 1, Vzz's sign and axis say little."]}, "run_times": {"this_property": ["r²SCAN single point with electric field gradients, 2 runs (20 atoms, spin-polarised): 2.1 min (200 k-points) and 3.7 min (420 k-points) on 16 vCPUs (AMD EPYC).", "r²SCAN single point (20 atoms, 200 k-points, spin-polarised): 1.8 min on 16 vCPUs (AMD EPYC).", "Together these used 2.0 vCPU-hours."]}}